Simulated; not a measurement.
{"formula": "Ba2SnO4", "space_group": "I4/mmm", "property": "infrared spectrum", "method": {"name": "r²SCAN, from the harmonic vibrations at Γ and the Born charges", "program": "dft", "known_error": "In our tests of r²SCAN on 200 measured infrared and Raman lines of 41 crystals, half of the frequencies were within 1.6% and nine in ten within 7%, soft ones worst, but no intensity was compared with a measurement."}, "notes": ["By symmetry, the optical modes are 2A1g + 2Eg, seen in Raman spectra alone; 3A2u + 4Eu, seen in infrared spectra alone; and B2u, seen in neither.", "The lines are at their harmonic, transverse frequencies. Stability away from Γ wasn't calculated. Only some are described one by one, mostly the strongest. Intensities are areas, averaged over directions and for a mole of the formula as it's written. A relative one has the largest as 100, and is null where symmetry forbids the line. Brackets give the direction of the field that is absorbed. Only the main shares of the kinetic energy are given. A line with no motion named may still stretch bonds.", "The values leave out spin–orbit coupling.", "The remaining notes are on the crystal's structure and ground state.", "The gap in r²SCAN is typically 20 to 30% too narrow, by our tests."], "values": {"infrared_active_lines": 7, "strongest_line_cm-1": 263, "its_intensity_km_per_mol": 1505, "total_intensity_km_per_mol": 5068, "highest_polar_longitudinal_frequency_cm-1": 664, "lines": [{"frequency_cm-1": 91, "symmetry": "Eg", "relative_intensity": null, "raman_active": true, "kinetic_energy": "Ba 100%"}, {"frequency_cm-1": 122, "symmetry": "Eu (⊥ c)", "relative_intensity": 36, "raman_active": false, "kinetic_energy": "Ba 39%, Sn 35%, O 26%"}, {"frequency_cm-1": 155, "symmetry": "A2u (∥ c)", "relative_intensity": 18, "raman_active": false, "kinetic_energy": "Ba 40%, Sn 39%, O 21%"}, {"frequency_cm-1": 218, "symmetry": "Eu (⊥ c)", "relative_intensity": 34, "raman_active": false, "kinetic_energy": "O 83%, Sn 16%"}, {"frequency_cm-1": 263, "symmetry": "Eu (⊥ c)", "relative_intensity": 100, "raman_active": false, "kinetic_energy": "O 82%, Sn 18%"}, {"frequency_cm-1": 344, "symmetry": "A2u (∥ c)", "relative_intensity": 50, "raman_active": false, "kinetic_energy": "O 71%, Sn 29%"}, {"frequency_cm-1": 506, "symmetry": "A2u (∥ c)", "relative_intensity": 41, "raman_active": false, "kinetic_energy": "O 94%", "motion": "stretches Sn–O"}, {"frequency_cm-1": 604, "symmetry": "Eu (⊥ c)", "relative_intensity": 57, "raman_active": false, "kinetic_energy": "O 96%", "motion": "stretches Sn–O"}], "all_absorbing_lines_cm-1": [122, 155, 218, 263, 344, 506, 604], "their_relative_intensities": [36, 18, 34, 100, 50, 41, 57]}, "structure": {"cell": {"a": 4.159, "c": 13.311}, "sites": [["Ba", "4e", 0, 0, 0.3538], ["Sn", "2a", 0, 0, 0], ["O", "4c", 0, 0.5, 0], ["O", "4e", 0, 0, 0.1552]], "relaxed_in": "r²SCAN", "starting_structure": "a measured one from the Crystallography Open Database"}, "ground_state": {"method": "r²SCAN", "program": "dft", "energy_above_hull_meV_per_atom": 0, "magnetic_order": "none"}, "notes_on_the_results": {"notes": ["The Born charges, as means over directions and each element's atoms, are 2.68 for Ba, 4.15 for Sn and −2.38 for O."]}, "run_times": {"this_property": ["r²SCAN DFPT Γ-point phonons, permittivity and Born charges with their ground state (7 atoms, 72 k-points, 72-point k-mesh for the field's response in a reduced basis): 4.4 min on 4 vCPUs (Intel Xeon)."]}}